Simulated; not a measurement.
{"material": "amorphous SiO₂/largely crystalline HfO₂ with an oxide layer of Ga, at 10.9×10¹⁴ cations/cm²", "family": "thinner and thicker dipole layers between amorphous silica and largely crystalline hafnia", "design": {"dopant": "Ga", "codopant": null, "share": 50, "cations": 12}, "added_cations_1e14_per_cm2": {"Ga": 10.88}, "method": "Learned potentials made this structure. NEP89 quenched the two films, and PET-MAD relaxed them, and then, with every mass set to 25 u, melted the middle of the stack at 5000 K, held it at 3200 K for 4.5 ps, cooled it to 1400 K in 9 ps and then to 100 K, and relaxed it. r²SCAN in our DFT code at 500 eV (PAW, Γ point, dipole correction) then relaxed it for up to 12 steps, towards 0.12 eV/Å. Atoms tagged 0 stayed where the potentials put them, and those tagged 2 moved as one body. The undoped stacks' and crystalline oxides' values were calculated beforehand in our DFT code, with the same PAW files. A threshold shift is the vacuum step of a blank, which is the same stack with a layer of HfO₂, less this stack's. The blank's layer has as many cations as this one. What HSE06 adds to the blank is taken from a blank with eight. No cell was tested for whether bonds still join the silica to the hafnia.", "check_against_measurements": {"summary": "At these doses this method failed its check, on La, Al and Y. With 4 cations their shifts from the blank were 0.165 V off (root mean square), where predicting no shift gives 0.166, and with 12 they were 0.37 V off, against 0.29. From the stack with no layer, which wasn't the check's zero, they were 0.05 and 0.20 V off. At both doses the three came out in the measured order, and differences between them were 0.04 and 0.31 V off, against 0.26 and 0.47 for predicting none. The measured values were interpolated or scaled from other doses. The other elements, and the gap, thickness and energy, are unchecked.", "properties": {}}, "limits": "There is no silicon channel, gate metal or fixed charge, and the layer was put at the interface by hand. The potentials have no explicit long-range electrostatics. PET-MAD's energies favour large dipoles more than r²SCAN's do, so it probably exaggerates differences between layers. The slab's free faces can set its gap. The melt's height is fixed by an assumed volume for each oxide, which the added thickness mostly repeats.", "zero_of_the_shifts": "The blank only adds HfO₂ to HfO₂, which should shift nothing, yet its vacuum step lies 0.41 ± 0.05 V from that of the stack with no layer, for an unknown cause. So the zero of these shifts is unsure by about that much, and those from the blank were mostly more negative than the measured ones.", "cells": 128, "threshold_shift_V": {"mean": 0.132, "standard_error": 0.076}, "added_thickness_angstrom": {"mean": 3.074, "standard_error": 0.022}, "slab_gap_r2SCAN_plus_HSE06_opening_eV": {"mean": 4.572, "standard_error": 0.042}, "energy_per_cation_from_crystalline_oxide_eV": {"mean": 0.327, "standard_error": 0.022}, "single_cells_shifts_V": [-0.19, 1.48, 0.62, 1.09, -0.35, 1.32, -0.87, -0.96, 1.18, 0.48, -1.1, 1.2, -0.16, 0.49, -0.5, 0.95, 1.75, -0.43, 0.51, 0.34, 0.57, -0.04, 1.2, 0.15, -0.79, -0.77, -0.11, 1.2, -0.12, -0.49, 0.03, 0.22, -1.25, -0.04, 0.87, 1.13, -0.11, 0.64, -0.71, 0.67, 0.67, -0.58, 0.02, 0.73, -0.69, -1.67, 0.53, 0.92, 0.24, -1.27, 0.41, 1.12, 0.72, 1.26, -0.56, -1.71, 1.2, -0.31, 1.59, 0.82, -0.84, -0.59, -0.86, -0.01, 0.09, -1.12, -0.15, 2.39, 0.2, 0.47, 0.4, 0.12, 0.73, 0.15, -1.35, -0.39, 0.5, -1.02, -1.29, 0.2, 0.31, -0.99, 0.29, -0.03, -0.64, 0.58, 1.71, 0.23, -0.12, -1.72, 0.75, -0.46, -0.86, -0.06, -0.34, -1.91, -0.44, 0.45, 0.54, 1.29, 0.15, -0.06, -1.05, -0.08, -0.57, 0.55, 0.74, 0.28, -0.14, 0.91, 1.47, 1.01, 0.71, 0.76, 0.96, 0.72, 1.28, -0.17, -1.46, -0.03, 1.57, 1.19, 1.09, -0.36, -1.12, -0.64, 0.32, 0.09], "report": "Means over 128 cells, each ± its standard error. Learned potentials melted, quenched and relaxed them, and r²SCAN relaxed their middles further.\nThreshold shift from the blank: +0.13 ± 0.08 V. Single cells scatter by 0.86 V, with quartiles of −0.47, +0.15 and +0.73 V.\nThat is a dipole of +0.03 ± 0.02 D for each added cation, counted positive where the hafnia's side is positive.\nFrom the stack with no layer, the shift would be +0.54 ± 0.08 V. At this dose that zero came nearer the measurements, on the three elements that were compared.\nFormal ionic charges on the same atoms, with no electronic screening, would give −0.37 ± 0.26 V from the blank.\nIn 4 of the cells, HSE06 at fixed atoms moves the shift by −0.01 ± 0.02 V. That isn't included.\nNo measured shift was compared for Ga.\nGa: effective coordination number 4.1, with Ga–O bonds of 1.87 Å. Of its oxygens, 35% also bind Si and 57% Hf. Its depths have a standard deviation of 2.1 Å.\nAgainst the stack with no layer, Si–O–Si bridges change by −2.5 ± 0.2 a cell, and oxygens on just one Si by +5.2 ± 0.4. Against the blank, whose HfO₂ itself opens about two bridges, they change by −0.2 ± 0.2 and +0.4 ± 0.4.\nThickness added to the stack with no layer: +3.07 ± 0.02 Å. The melt was held 3.05 Å taller, by an assumed 28.0 Å³ for each added cation with its oxygen, so this thickness mostly repeats an input.\nGap of the whole slab: 4.57 ± 0.04 eV, against 5.10 in the blank. It is r²SCAN's mean of 3.44 eV, plus the 1.13 eV that HSE06 adds in 4 of the cells.\nIn r²SCAN the highest filled state lies 95% on O, with 23% in the two unmelted outer layers. In r²SCAN the lowest empty state lies 55% on O, 27% on Ga, 15% on Hf, with 13% in the two unmelted outer layers. A state's shares are as our DFT code divides it among the atoms, and another division would give other shares.\nEnergy to take in a cation from Ga₂O₃ (space group 12, relaxed in r²SCAN in VASP): +0.33 ± 0.02 eV. It includes what the fast quench leaves in the glass.\nThe blank's layer has as many cations as this one. What HSE06 adds to the blank is taken from a blank with eight. No cell was tested for whether bonds still join the silica to the hafnia.\nr²SCAN's root mean square force on the melted atoms was 0.18 eV/Å before it relaxed them. The largest force left in a cell has a median of 0.10 eV/Å, and is at most 1.16.", "run_times": ["melt and quench of 2 cells with the learned potential PET-MAD, 64 runs (174 atoms): 2,351 to 6,699 s each on 4 vCPUs (AMD EPYC, Intel Xeon).", "r²SCAN relaxation in our DFT code, 128 runs (174 atoms): 99 to 1,350 s each on 16 vCPUs (AMD EPYC, Intel Xeon).", "HSE06 single point in our DFT code, 4 runs (174 atoms): 418 to 975 s each on 16 vCPUs (AMD EPYC, Intel Xeon)."]}